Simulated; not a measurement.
{"title": "Infrared bands before and after a step. First ligand exchange, on Si₀.₅Ge₀.₅(100), with OH on each dimer's Si and H on its Ge, on alternate sides of the row: MoO₂Cl₂ binds at O–H and loses Cl as HCl", "sort": "first ligand exchange", "process": "Steps of this sort occur in a precursor's half-cycle of atomic layer deposition. These molecules and this surface are one of many combinations that were calculated for comparison, and need not be a working process.", "equation": "O–H* + MoO₂Cl₂ → O–MoO₂Cl* + HCl", "notation": "A star marks what is bound to the surface.", "surface": "Si₀.₅Ge₀.₅(100), with OH on each dimer's Si and H on its Ge, on alternate sides of the row", "molecules": ["MoO₂Cl₂, dichlorodioxomolybdenum", "HCl, hydrogen chloride"], "series": [{"series": "on several surfaces: MoO₂Cl₂ binds at X–H and loses Cl as HCl", "what_changes": "the surface", "here": "Si₀.₅Ge₀.₅(100), with OH on each dimer's Si and H on its Ge, on alternate sides of the row"}], "method": {"structures": "The slab was cut from the bulk crystal, with 7 atomic layers and an H-capped back. The lowest 2 layers and their H are held. The best arrangements from annealing with the learned potential PET-MAD-S were at most 0.01 eV lower in DFT. The cell has r²SCAN+rVV10's own lattice constants. The alloy is one random arrangement, with each layer half Ge and every dimer Si–Ge, whereas Ge gathers at a real face. A learned potential (or in a few steps a rule) proposed the step's product, and r²SCAN+rVV10 in our DFT code relaxed it and the surface before the step. Lower forms may exist. The periodic cell is 11.07 by 11.07 Å at 90°, with about 10 Å of vacuum along z. For this record each method relaxed all but the 32 held atoms again, in that same cell, by our quasi-Newton optimiser on VASP's forces, to 0.015 eV/Å unless a doubt says otherwise.", "dft": "Plane-wave PAW DFT in VASP 6.6.1, with a cutoff of 520 eV, a 2×2 mesh of k-points shifted from Γ by 0.5 and 0.5 of a step, Gaussian smearing of 0.01 eV, a dipole correction, and no spin unless a note says so. The slab's Ge has no semicore shells, but for some or all of the atoms that move. A value is r²SCAN+rVV10's unless it names another method.", "vibrations": "Each method's force constants are from central differences of its forces, at ±0.03 Å, or ±0.015 Å for an H on C, N, O, F or another H. Only the atoms whose positions are listed move: the added and the reacting groups, some other groups whose bond to H the step stretches, shortens or turns, and some of the atoms that hold them. The others are held in place, and atoms that a translation of the slab relates share their constants.", "bands": "A band gathers nearby modes with one assignment, and gives their summed intensity and their mean wavenumber, weighted by the intensities of r²SCAN+rVV10's modes. Another method's modes, and those with every moving H replaced by D, are matched by overlap, and left out where that is poor. Modes under 300 cm⁻¹ aren't given, nor the slab's own, nor most that are dark because like groups move out of phase. A band's coupling is the kinetic energy that the held neighbours would have as free masses, as a share of its own. It's stated from 4%, where the band is less sure, and the band is left out from 8%, or from 30% for a ligand's own motion. Some that are given still lie among the slab's own phonons, and would mix with them.", "assignments": "Our code makes the assignments, by each bond's share of the potential energy and the bends' kinetic energies. Shares are rough for bends, and for bonds in a ring or a bridge, so a name with a share under half is unsure too. “On” lists a group's bonded neighbours, and a dash says nothing of a bond's order. Symmetric and antisymmetric compare a bridge's bonds to like atoms, and otherwise the like bonds of the atom that is named first. A skeletal bend changes the directions of the named atom's bonds to heavy atoms. Its share is scaled down above 1100 cm⁻¹, where such motion is mostly recoil. A group is called hydrogen-bonded if its H points towards a C, N, O or F within 2.2 Å, and weakly so within 2.6 Å. Those limits are 2.3 and 2.9 Å for a heavier chalcogen or halogen, and 1.8 and 2.05 Å for a hydride. A force constant is the Cartesian one between the bond's two atoms, along the bond, and not a valence one.", "intensities": "An intensity is the usual double-harmonic one, per mole of cells, for only the named directions of the field. The normal one is from the slope of the whole cell's dipole, so it includes the slab's screening, and is that for a field in the vacuum. That slope is found from the forces in fields of ±0.1 V/Å. The in-plane one sums both directions, from PBEsol's Born charges by perturbation theory, with no dipole correction. These are rough on so few k-points, and what their sum misses zero by is taken off the slab's own heavy atoms. ", "anharmonicity": "“With anharmonicity” is an estimate for stretches of H, which takes each bond as a Morse oscillator whose exponent is from DFT's forces at ±0.06 Å, with one exponent for all of a carbon's H. It's rough for hydrogen-bonded groups."}, "known_errors": ["Against 31 measured bands of groups on semiconductors, r²SCAN+rVV10's wavenumbers (with anharmonicity for stretches of H, and otherwise harmonic) are a median 0.6% off, or 12 cm⁻¹, with 12 too high. 30 are within 6%, and the worst is 7% off. Of 23 differences of 20 cm⁻¹ or more between like bands, 23 have the right sign, and their median error is 30%. That passed our marks, which were a median of 2.5%, nine in ten within 6%, four signs in five, and differences to 50%.", "Intensities weren't checked on surfaces. In 21 measured bands of 8 small gases, r²SCAN+rVV10's are a median 18% off, and lie between 0.7 and 1.6 times the measured ones, which are themselves unsure by 10 to 20%.", "On 10 structures, letting one more shell of atoms move moved the bands above 1200 cm⁻¹ by a median of under 0.1% (at most 0.9%), and moved or split the lower ones by a median 0.7% (at most 7.4%). The former's intensities of over 10 km/mol changed by a median of under 1% (at most 87%).", "On 10 structures, a cutoff of 800 eV with finer grids (or on a metal a finer k-mesh and semicore shells) moved the bands above 1200 cm⁻¹ by a median 0.4% (at most 0.9%), and moved or split the lower ones by a median 0.2% (at most 2.1%). The former's intensities of over 10 km/mol changed by a median 3% (at most 25%).", "Wavenumbers are unscaled, and are for this one structure at rest, with its periodic images moving in phase. Overtones, Fermi resonances, line widths, temperature, other conformers and sites, and coupling to groups that are held are all left out."], "before_the_step": {"moving_atoms": "Ge₂Si₃H₅O₃", "modes_given": "15 of 39", "bands": [{"assignment": "O–H stretch of OH on Si", "at": "O73 O79 O82", "modes": 3, "harmonic_per_cm": {"r²SCAN+rVV10": 3800, "rev-vdW-DF2": 3664, "PBEsol": 3692}, "range_per_cm": [3798, 3805], "with_anharmonicity_per_cm": 3611, "harmonic_with_D_per_cm": 2767, "bond_Å": {"r²SCAN+rVV10": 0.962, "rev-vdW-DF2": 0.973, "PBEsol": 0.973}, "force_constant_eV_per_Å2": 49.6}, {"assignment": "Ge–H stretch of GeH on three Si", "at": "Ge50", "modes": 1, "harmonic_per_cm": {"r²SCAN+rVV10": 2042, "rev-vdW-DF2": 1956, "PBEsol": 1985}, "with_anharmonicity_per_cm": 1959, "harmonic_with_D_per_cm": 1453, "bond_Å": {"r²SCAN+rVV10": 1.544, "rev-vdW-DF2": 1.558, "PBEsol": 1.551}, "force_constant_eV_per_Å2": 14.6}, {"assignment": "Ge–H stretch of GeH on Ge and two Si", "at": "Ge56", "modes": 1, "harmonic_per_cm": {"r²SCAN+rVV10": 2035, "rev-vdW-DF2": 1948, "PBEsol": 1978}, "with_anharmonicity_per_cm": 1954, "harmonic_with_D_per_cm": 1449, "bond_Å": {"r²SCAN+rVV10": 1.545, "rev-vdW-DF2": 1.559, "PBEsol": 1.553}, "force_constant_eV_per_Å2": 14.6}, {"assignment": "Si–O stretch of OH on Si", "at": "O73 O79 O82", "share_percent": 56, "mixed_with": "bend of OH on Si (26%); motion of the slab's own bonds (18%)", "modes": 3, "harmonic_per_cm": {"r²SCAN+rVV10": 806, "rev-vdW-DF2": 776, "PBEsol": 782}, "range_per_cm": [792, 813], "by_field_per_cm": {"normal": 812, "in_plane": 802}, "bond_Å": {"r²SCAN+rVV10": 1.66, "rev-vdW-DF2": 1.677, "PBEsol": 1.67}, "force_constant_eV_per_Å2": 24.3}, {"assignment": "bend of GeH on three Si", "at": "Ge50", "modes": 2, "harmonic_per_cm": {"r²SCAN+rVV10": 563, "rev-vdW-DF2": 534, "PBEsol": 537}, "range_per_cm": [548, 573], "harmonic_with_D_per_cm": 403, "normal_intensity_km_per_mol": {"r²SCAN+rVV10": 0.9, "rev-vdW-DF2": 1.1, "PBEsol": 1.0}}, {"assignment": "bend of GeH on Ge and two Si", "at": "Ge56", "modes": 2, "harmonic_per_cm": {"r²SCAN+rVV10": 562, "rev-vdW-DF2": 531, "PBEsol": 535}, "range_per_cm": [546, 568], "harmonic_with_D_per_cm": 401, "normal_intensity_km_per_mol": {"r²SCAN+rVV10": 0.7, "rev-vdW-DF2": 0.7, "PBEsol": 0.4}}], "agreement": "rev-vdW-DF2's wavenumbers lie a mean 4.2% below r²SCAN+rVV10's, and it agrees on the order of 2 of 2 pairs of bands 20 to 200 cm⁻¹ apart. PBEsol's wavenumbers lie a mean 3.4% below r²SCAN+rVV10's, and it agrees on the order of 2 of 2 pairs of bands 20 to 200 cm⁻¹ apart.", "positions_Å": "Si49 6.04 5.09 13.89; Ge50 8.79 7.77 13.88; Si53 10.53 6.03 13.91; Si55 11.55 10.61 13.84; Ge56 14.32 13.22 13.90; O73 5.58 5.55 15.42; H74 6.13 6.20 15.86; H75 8.36 8.12 15.32; O79 10.88 5.49 15.44; H80 11.42 6.07 15.99; O82 11.07 11.06 15.36; H83 11.65 11.68 15.83; H84 13.88 13.55 15.34"}, "after_the_step": {"moving_atoms": "MoGe₂Si₃H₄O₅Cl", "modes_given": "20 of 48", "bands": [{"assignment": "O–H stretch of hydrogen-bonded OH on Si", "at": "O73 O82", "modes": 2, "harmonic_per_cm": {"r²SCAN+rVV10": 3683, "rev-vdW-DF2": 3539, "PBEsol": 3515}, "range_per_cm": [3671, 3698], "with_anharmonicity_per_cm": 3478, "harmonic_with_D_per_cm": 2683, "bond_Å": {"r²SCAN+rVV10": 0.968, "rev-vdW-DF2": 0.98, "PBEsol": 0.982}, "force_constant_eV_per_Å2": 47.1, "hydrogen_bond": "2.12 Å from H to O"}, {"assignment": "Ge–H stretch of GeH on Ge and two Si", "at": "Ge56", "modes": 1, "harmonic_per_cm": {"r²SCAN+rVV10": 2100, "rev-vdW-DF2": 2018, "PBEsol": 2028}, "with_anharmonicity_per_cm": 2022, "harmonic_with_D_per_cm": 1495, "bond_Å": {"r²SCAN+rVV10": 1.536, "rev-vdW-DF2": 1.548, "PBEsol": 1.545}, "force_constant_eV_per_Å2": 15.3}, {"assignment": "Ge–H stretch of GeH on three Si", "at": "Ge50", "modes": 1, "harmonic_per_cm": {"r²SCAN+rVV10": 2086, "rev-vdW-DF2": 2005, "PBEsol": 2032}, "with_anharmonicity_per_cm": 2007, "harmonic_with_D_per_cm": 1485, "bond_Å": {"r²SCAN+rVV10": 1.536, "rev-vdW-DF2": 1.549, "PBEsol": 1.543}, "force_constant_eV_per_Å2": 15.4}, {"assignment": "symmetric Mo–O stretch of O on Mo", "at": "O86 O87", "modes": 1, "harmonic_per_cm": {"r²SCAN+rVV10": 992, "rev-vdW-DF2": 955, "PBEsol": 970}, "harmonic_with_D_per_cm": 992, "bond_Å": {"r²SCAN+rVV10": 1.698, "rev-vdW-DF2": 1.711, "PBEsol": 1.703}, "force_constant_eV_per_Å2": 46.3}, {"assignment": "antisymmetric Mo–O stretch of O on Mo", "at": "O86 O87", "modes": 1, "harmonic_per_cm": {"r²SCAN+rVV10": 959, "rev-vdW-DF2": 929, "PBEsol": 942}, "harmonic_with_D_per_cm": 958, "normal_intensity_km_per_mol": {"r²SCAN+rVV10": 0.8, "rev-vdW-DF2": 1.7, "PBEsol": 0.7}, "bond_Å": {"r²SCAN+rVV10": 1.698, "rev-vdW-DF2": 1.711, "PBEsol": 1.703}, "force_constant_eV_per_Å2": 46.3}, {"assignment": "bend of OH on Si", "at": "O73 O82", "share_percent": 58, "mixed_with": "Si–O stretch of OH on Si (23%); motion of the slab's own bonds (17%)", "modes": 2, "harmonic_per_cm": {"r²SCAN+rVV10": 939, "rev-vdW-DF2": 915, "PBEsol": 922}, "range_per_cm": [937, 943], "harmonic_with_D_per_cm": 674}, {"assignment": "Mo–O stretch of O on Mo and Si", "at": "O79", "share_percent": 47, "mixed_with": "Si–O stretch of O on Mo and Si (39%)", "modes": 1, "harmonic_per_cm": {"r²SCAN+rVV10": 881, "rev-vdW-DF2": 845, "PBEsol": 863}, "harmonic_with_D_per_cm": 881, "bond_Å": {"r²SCAN+rVV10": 1.833, "rev-vdW-DF2": 1.84, "PBEsol": 1.831}, "force_constant_eV_per_Å2": 24.8}, {"assignment": "Si–O stretch of OH on Si", "at": "O73 O82", "share_percent": 71, "modes": 2, "harmonic_per_cm": {"r²SCAN+rVV10": 833, "rev-vdW-DF2": 802, "PBEsol": 815}, "range_per_cm": [829, 833], "harmonic_with_D_per_cm": 852, "bond_Å": {"r²SCAN+rVV10": 1.65, "rev-vdW-DF2": 1.665, "PBEsol": 1.658}, "force_constant_eV_per_Å2": 25.3}, {"assignment": "bend of GeH on Ge and two Si", "at": "Ge56", "modes": 1, "harmonic_per_cm": {"r²SCAN+rVV10": 592, "rev-vdW-DF2": 558, "PBEsol": 553}, "harmonic_with_D_per_cm": 422, "normal_intensity_km_per_mol": {"r²SCAN+rVV10": 0.6, "rev-vdW-DF2": 0.5, "PBEsol": 0.3}}, {"assignment": "bend of GeH on three Si", "at": "Ge50", "share_percent": 70, "modes": 2, "harmonic_per_cm": {"r²SCAN+rVV10": 565, "rev-vdW-DF2": 537, "PBEsol": 541}, "range_per_cm": [562, 566], "normal_intensity_km_per_mol": {"r²SCAN+rVV10": 0.3, "rev-vdW-DF2": 0.3, "PBEsol": 0.3}}, {"assignment": "bend of GeH on Ge and two Si", "at": "Ge56", "modes": 1, "harmonic_per_cm": {"r²SCAN+rVV10": 552, "rev-vdW-DF2": 520, "PBEsol": 519}, "harmonic_with_D_per_cm": 395, "normal_intensity_km_per_mol": {"r²SCAN+rVV10": 0.0, "rev-vdW-DF2": 0.0, "PBEsol": 0.0}}, {"assignment": "Si–O stretch of O on Mo and Si", "at": "O79", "share_percent": 32, "mixed_with": "Mo–O stretch of O on Mo and Si (23%); bend of GeH on three Si (19%)", "modes": 1, "harmonic_per_cm": {"r²SCAN+rVV10": 517, "rev-vdW-DF2": 490, "PBEsol": 495}, "normal_intensity_km_per_mol": {"r²SCAN+rVV10": 0.0, "rev-vdW-DF2": 0.1, "PBEsol": 0.6}, "bond_Å": {"r²SCAN+rVV10": 1.692, "rev-vdW-DF2": 1.711, "PBEsol": 1.706}, "force_constant_eV_per_Å2": 15.2}, {"assignment": "Mo–Cl stretch of Cl on Mo", "at": "Cl89", "share_percent": 77, "mixed_with": "skeletal bend at Mo on Cl and three O (17%)", "modes": 1, "harmonic_per_cm": {"r²SCAN+rVV10": 455, "rev-vdW-DF2": 443, "PBEsol": 448}, "harmonic_with_D_per_cm": 455, "in_plane_intensity_km_per_mol": {"PBEsol": 0.2}, "bond_Å": {"r²SCAN+rVV10": 2.253, "rev-vdW-DF2": 2.26, "PBEsol": 2.245}, "force_constant_eV_per_Å2": 17.1}, {"assignment": "torsion of OH on Si", "at": "O73 O82", "modes": 2, "harmonic_per_cm": {"r²SCAN+rVV10": 426, "rev-vdW-DF2": 433, "PBEsol": 469}, "range_per_cm": [406, 428], "harmonic_with_D_per_cm": 303, "normal_intensity_km_per_mol": {"r²SCAN+rVV10": 1.4, "rev-vdW-DF2": 13, "PBEsol": 3.0}}, {"assignment": "skeletal bend at Mo on Cl and three O", "at": "Mo85", "share_percent": 75, "modes": 1, "harmonic_per_cm": {"r²SCAN+rVV10": 335, "rev-vdW-DF2": 322, "PBEsol": 325}, "harmonic_with_D_per_cm": 342, "normal_intensity_km_per_mol": {"r²SCAN+rVV10": 0.1, "rev-vdW-DF2": 0.0, "PBEsol": 0.1}}], "agreement": "rev-vdW-DF2's wavenumbers lie a mean 3.7% below r²SCAN+rVV10's, and it agrees on the order of 27 of 27 pairs of bands 20 to 200 cm⁻¹ apart. PBEsol's wavenumbers lie a mean 2.4% below r²SCAN+rVV10's, and it agrees on the order of 26 of 27 pairs of bands 20 to 200 cm⁻¹ apart.", "positions_Å": "Si49 6.01 5.09 13.92; Ge50 8.77 7.81 13.89; Si53 10.50 6.09 13.82; Si55 11.56 -0.41 13.88; Ge56 14.37 2.14 13.88; O73 5.56 5.53 15.45; H74 4.64 5.36 15.69; H75 8.40 8.13 15.34; O79 10.91 5.63 15.40; O82 11.13 0.09 15.39; H83 11.39 0.98 15.66; H84 14.00 2.42 15.34; Mo85 12.00 4.60 16.45; O86 13.61 4.91 16.01; O87 11.68 2.97 16.12; Cl89 11.70 5.03 18.64"}, "difference_spectrum": {"about": "r²SCAN+rVV10's harmonic spectrum of the moving groups alone, after the step less before, for a field along the normal, with Gaussian lines 20 cm⁻¹ wide at half height. These are its largest peaks above 1060 cm⁻¹ that come from the bands given, each as the km/mol of one line of the same height. A band that only shifts makes a loss beside a gain, though one of the two can be too low or too weak to be listed. Gases aren't included. Nor are any groups that were held, whose intensities can change by as much or more, as an adsorbate screens or turns them.", "peaks": [{"per_cm": 3801, "mostly": "O–H stretch of OH on Si"}, {"per_cm": 3698, "mostly": "O–H stretch of hydrogen-bonded OH on Si"}, {"per_cm": 3671, "mostly": "O–H stretch of hydrogen-bonded OH on Si"}, {"per_cm": 2097, "mostly": "Ge–H stretch of GeH on Ge and two Si"}, {"per_cm": 2039, "mostly": "Ge–H stretch of GeH on three Si"}], "held_groups": "By PBEsol's forces in fields of ±0.1 V/Å, and with each bond as a local mode, the held bonds' stretches' summed normal intensity goes from 54 to 31 km/mol for 2 Ge–H and from 18 to 15 km/mol for 1 O–H."}, "run_times": ["r²SCAN+rVV10 relaxation in VASP, after a rough warm-up in PBEsol, 2 runs (84 to 87 atoms): 702 to 950 s each on 32 vCPUs (AMD EPYC).", "r²SCAN+rVV10 force constants and dipole derivatives by finite differences in VASP, after a rough warm-up in PBEsol, 13 runs (84 to 87 atoms): 1,345 to 8,008 s each on 32 vCPUs (AMD EPYC, Intel Xeon).", "r²SCAN+rVV10 forces in two fields along the normal in VASP, after a rough warm-up in PBEsol, 2 runs (84 to 87 atoms): 854 to 1,364 s each on 32 vCPUs (AMD EPYC).", "rev-vdW-DF2 relaxation in VASP, after a rough warm-up in PBEsol, 2 runs (84 to 87 atoms): 889 to 1,917 s each on 16 vCPUs (AMD EPYC).", "rev-vdW-DF2 force constants and dipole derivatives by finite differences in VASP, after a rough warm-up in PBEsol, 11 runs (84 to 87 atoms): 1,006 to 12,566 s each on 16 vCPUs (AMD EPYC, Intel Xeon).", "rev-vdW-DF2 forces in two fields along the normal in VASP, after a rough warm-up in PBEsol, 2 runs (84 to 87 atoms): 681 to 698 s each on 16 vCPUs (AMD EPYC).", "PBEsol relaxation in VASP, after a rough warm-up in PBEsol, 2 runs (84 to 87 atoms): 559 to 981 s each on 16 vCPUs (AMD EPYC).", "PBEsol force constants and dipole derivatives by finite differences in VASP, after a rough warm-up in PBEsol, 11 runs (84 to 87 atoms): 642 to 6,630 s each on 16 vCPUs (AMD EPYC, Intel Xeon).", "PBEsol Born charges by perturbation theory in VASP, after a rough warm-up in PBEsol, 2 runs (84 to 87 atoms): 1,079 to 2,783 s each on 16 vCPUs (AMD EPYC, Intel Xeon).", "PBEsol forces in two fields along the normal in VASP, after a rough warm-up in PBEsol, 2 runs (84 to 87 atoms): 556 to 1,024 s each on 16 vCPUs (AMD EPYC, Intel Xeon)."]}